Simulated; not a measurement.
{"formula": "Be(H2PO2)2", "space_group": "P4_12_12", "property": "lattice thermal conductivity", "of": {"temperature_K": 600}, "method": {"name": "the phonons' Boltzmann equation by relaxation times, with three-phonon and isotope scattering, and wave-like tunnelling between branches, on forces from r²SCAN+rVV10", "program": "The DFT code and phono3py 4.13, with our own scripts for the force constants", "known_error": "In our tests near 300 K, some in PBEsol, crystals that were too anharmonic for this method or had imaginary modes came out at 0.3 to 4 times the measured value."}, "notes": ["Hydrogen's zero-point motion is large, and its effect on the force constants is left out. An element's sites are numbered in the order in which the structure lists them.", "Wavevectors q are in the reciprocal axes of the conventional cell.", "The remaining notes are on the crystal's structure and ground state.", "The gap in r²SCAN+rVV10 is typically 20 to 30% too narrow, by our tests."], "caution": "Some of these results are doubtful; see the notes after them.", "values": {"conductivity_W_per_m_K": null}, "structure": {"cell": {"a": 4.998, "c": 19.024}, "sites": [["Be", "4a", 0.01, 0.01, 0], ["H", "8b", 0.0075, 0.1623, 0.1851], ["H", "8b", 0.018, 0.4378, 0.3543], ["P", "8b", 0.0036, 0.4411, 0.1752], ["O", "8b", 0.0565, 0.2197, 0.9362], ["O", "8b", 0.0617, 0.7113, 0.9715]], "relaxed_in": "r²SCAN+rVV10", "starting_structure": "a measured one from the Crystallography Open Database"}, "ground_state": {"method": "r²SCAN+rVV10", "program": "dft", "energy_above_hull_meV_per_atom": 32, "magnetic_order": "none"}, "notes_on_the_results": {"notes": ["The conductivity isn't settled, since the fitted force constants give imaginary phonons, among them one of 20i cm⁻¹ at M (in the Brillouin zone of P4_12_12), with 67% of its kinetic energy on O (58% on O2) and 26% on P, so the crystal may be unstable at 0 K in this method, though the error from the fit or the k-points can be as large in a soft mode.", "With the imaginary modes simply left out, phono3py gives 2.4 W/(m K) at 600 K, as a mean over directions, with principal values from 2.1 to 2.5. That is by relaxation times and tunnelling, and without four-phonon scattering. It may be far off, and counts as no value. In our test in DFT, five real crystals with modes of up to 110i cm⁻¹ came out at 0.3 to 1.9 times their measured conductivities.", "Its harmonic spectrum, by frozen waves, leaves it unsettled whether any mode is imaginary. The lowest came out at 21i cm⁻¹ at q = (1/3, 1/3, 0).", "The remaining notes are on the crystal's structure and ground state.", "Its volume ends 6% smaller than in the measured structure from which it began. The calculation leaves out thermal and zero-point expansion."]}, "run_times": {"this_property": ["Drawing of randomly displaced supercells: 3 s on 4 vCPUs (AMD EPYC).", "r²SCAN+rVV10 single point, 40 runs: from 9 s (132 atoms, 4 k-points) to 26 s (220 atoms, 4 k-points) on 16 vCPUs, summing to 11 min.", "r²SCAN DFPT permittivity and Born charges with their ground state (44 atoms, 32 k-points, further k-points of its own for the field's response): 13 s on 16 vCPUs (AMD EPYC).", "phono3py, harmonic phonons, after a fit of force constants to given forces (44 atoms, 75 q-points): 3.7 min on 16 vCPUs (Intel Xeon).", "phono3py, phonon Boltzmann transport by relaxation times with three-phonon scattering, after a fit of force constants to given forces (44 atoms, 75 q-points): 4.7 min on 16 vCPUs (Intel Xeon).", "Together these used 5.2 vCPU-hours."]}}